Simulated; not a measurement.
{"formula": "CuGa2O4", "space_group": "P4_122", "property": "refractive index and optical absorption", "method": {"name": "r²SCAN by independent particles, moved to HSE06's gap, without excitons, local fields, phonons or spin–orbit coupling", "program": "dft", "known_error": "We have no test on magnets, and in our tests on 54 other crystals with direct gaps over 1.2 eV, it missed the refractive index measured below the gap by 3% on average."}, "notes": ["The onsets share the error of HSE06's gap. In our tests on nine magnetic oxides of copper, HSE06's gap was always wider than the measured one, by 1.4 eV on average.", "The remaining notes are on the crystal's structure and ground state.", "r²SCAN can choose the wrong magnetic order, or give one to a crystal that really has none."], "caution": "Some of these results are doubtful; see the notes after them.", "values": {"refractive_index_at_long_wavelengths": 1.94, "electronic_permittivity": 3.78, "refractive_index_at_589_nm": 1.99, "refractive_index_at_589_nm_by_polarisation": {"across c": 2.04, "along c": 1.88}, "birefringence_at_long_wavelengths": 0.131, "birefringence_at_589_nm": 0.156, "abbe_number": 28, "onset_of_direct_absorption_at_1_per_μm_eV": 3.51, "onset_above_band_gap_eV": 0.0, "onset_of_direct_absorption_at_10_per_μm_eV": 4.31, "direct_absorption_at_589_nm_per_μm": 0, "efficiency_of_an_ideal_solar_cell_0.5_μm_thick_by_direct_absorption_percent": 0.5}, "structure": {"cell": {"a": 5.744, "c": 8.684}, "sites": [["Cu", "4a", 0, 0.2407, 0], ["Ga", "4b", 0.5, 0.2415, 0], ["Ga", "4c", 0.2552, 0.2552, 0.375], ["O", "8d", 0.0149, 0.2569, 0.7391], ["O", "8d", 0.257, 0.4832, 0.9901]], "relaxed_in": "r²SCAN", "starting_structure": "a calculated one from the Open Quantum Materials Database"}, "ground_state": {"method": "r²SCAN", "program": "dft", "energy_above_hull_meV_per_atom": 41, "magnetic_order": "antiferromagnetic"}, "notes_on_the_results": {"notes": ["Every transition is moved up by 2.37 eV, which makes the least direct gap 3.51 eV, as in HSE06. That is also its band gap.", "The transition across r²SCAN's least direct gap is forbidden or nearly so: its Kane energy 2|p|²/m is under 0.01 eV. The first transition at that point whose mean Kane energy is 1 eV or more lies 2.77 eV higher.", "Up to 11 eV, the mean ε₂, smoothed by 0.1 eV, has peaks of 4.1 at 4.4 eV, 0.54 at 4.9 eV and 3.0 at 6.3 eV.", "The shift exceeds the gap that it corrects, so the strength of the absorption near the edge is uncertain. Where that absorption is strong, the index is uncertain too, even at long wavelengths. In a magnet one shift for all transitions is crude, and those within an ion's own shell, which colour many such crystals, are missing.", "The remaining notes are on the crystal's structure and ground state.", "Another structure of this formula, one from the Materials Project in space group Imma, lies 6 meV per atom below the crystal.", "Without a U, the gap in r²SCAN of a compound with moments on an open d shell can be several times too narrow."]}, "run_times": {"this_property": ["HSE06 single point with band energies (56 atoms, 8 k-points, bands at 4 k-points, spin-polarised): 1.9 min on 32 vCPUs (AMD EPYC).", "r²SCAN single point with independent-particle optics (56 atoms, 96 k-points, 48-point k-mesh for the optics, 414 bands, k·p interpolation between the k-points, spin-polarised): 2.6 min on 16 vCPUs (AMD EPYC).", "r²SCAN single point with independent-particle optics (56 atoms, 96 k-points, 1 k-point for the optics, 68 empty bands, spin-polarised): 1.9 min on 16 vCPUs (AMD EPYC).", "Together these used 2.2 vCPU-hours."]}}